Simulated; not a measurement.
{"formula": "Rb4(O2)3", "space_group": "P1", "property": "magnetic moments under pressure", "method": {"name": "r²SCAN, from cells of slightly less and more volume with the shape and atoms relaxed, at 0 K", "program": "dft", "known_error": "In our tests of r²SCAN on three strongly magnetic metals, the net moment's fall with pressure was within 12% of the measured one in two of them, but three times too small in YFe₂, and in 29 crystals whose d ln m/d ln V was 1 or more, another meta-GGA found no magnetic order in half, and typically differed by a factor of two in the rest."}, "notes": ["The remaining notes are on the crystal's structure and ground state.", "r²SCAN can give a metal moments that are too large, or that the real one lacks, and can choose the wrong order."], "caution": "Some of these results are doubtful; see the notes after them.", "structure": {"cell": {"a": 7.86, "b": 7.918, "c": 7.929, "alpha": 108.76, "beta": 107.68, "gamma": 109.5}, "sites": [["Rb", "1a", 0, 0, 0], ["Rb", "1a", 0.0148, 0.5128, 0.009], ["Rb", "1a", 0.1264, 0.4082, 0.5231], ["Rb", "1a", 0.4009, 0.2871, 0.8976], ["Rb", "1a", 0.5059, 0.8895, 0.6077], ["Rb", "1a", 0.5258, 0.9097, 0.1191], ["Rb", "1a", 0.6036, 0.3811, 0.4903], ["Rb", "1a", 0.9006, 0.7829, 0.3974], ["O", "1a", 0.0117, 0.6827, 0.7215], ["O", "1a", 0.1992, 0.8291, 0.7649], ["O", "1a", 0.2536, 0.9517, 0.3081], ["O", "1a", 0.2696, 0.0887, 0.481], ["O", "1a", 0.2954, 0.424, 0.2389], ["O", "1a", 0.4493, 0.5872, 0.2526], ["O", "1a", 0.5613, 0.6378, 0.8079], ["O", "1a", 0.7005, 0.6615, 0.9816], ["O", "1a", 0.7255, 0.1863, 0.003], ["O", "1a", 0.7743, 0.3269, 0.1916], ["O", "1a", 0.8079, 0.1296, 0.5393], ["O", "1a", 0.957, 0.1488, 0.7009]], "relaxed_in": "r²SCAN", "starting_structure": "a measured one from the Crystallography Open Database"}, "values": {"log_moment_slope_with_log_volume": null, "hydrostatic_bulk_modulus_GPa": null}, "ground_state": {"method": "r²SCAN", "program": "dft", "energy_above_hull_meV_per_atom": 0, "magnetic_order": "ferromagnetic", "kind_of_order_is_decided_in_this_method": false}, "notes_on_the_results": {"notes": ["The atoms move on by up to 0.12 Å once they are relaxed more tightly, even with no strain, so the numbers that follow may be far off, and don't count as results. With 2% less and more volume (steps of 0.02 in ln V), and the shape and atoms relaxed, in the same magnetic order, the pressure changes by +0.60 and −0.53 GPa, which is a bulk modulus of 28.1 GPa. Each 1% of volume changes a by 0.34%, b by 0.39% and c by 0.36%, and the angles too. The integral of the spin density's size, which is 0.22 μB per atom, changes by −0.14% when squeezed and by +0.14% when stretched, so d ln m/d ln V is 0.07. The net moment doesn't change.", "Its elastic constants didn't settle whether the structure is mechanically stable, and these results are for it with its symmetry kept.", "The remaining notes are on the crystal's structure and ground state.", "The crystal's relaxation began in space group I-43d with 20 atoms in the primitive cell, and didn't keep that symmetry.", "The magnetic order is undecided, since the lowest states are too close to rank with confidence.", "The crystal's O₂ or O₃ groups have unpaired electrons, which r²SCAN spreads into a band. The superoxides of K, Rb and Cs are really insulators (Kováčik et al., 2012, arXiv:1206.1423), and this crystal may well be one too."]}, "run_times": {"this_property": ["r²SCAN relaxation in a fixed cell, 11 runs (40 atoms, 140 k-points, spin-polarised): from 19 min (5 steps) to 73 min (10 steps) on 16 vCPUs (AMD EPYC), summing to 6.5 h."]}}